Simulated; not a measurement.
{"formula": "SrSi7P10", "space_group": "P1", "property": "point defect", "of": {"defect": "Li on Sr's site"}, "method": {"name": "r²SCAN supercell at one k-point, searched from several starting structures in PBEsol, corrected for its size, and set against HSE06's band edges", "program": "VASP 6.6.1, with our DFT code for the band edges and the permittivity, and pydefect 0.10.1 for the correction", "known_error": "Twenty-four acceptors' levels were 0.26 eV from measured ones on average, and mostly too deep; formation energies were 0.5 eV off for Schottky and Frenkel pairs, nearly all in halides, and a like calculation of neutral oxygen vacancies was 0.8 eV off."}, "notes": ["Charges from +1 to −1 were calculated, in a supercell of 54 atoms whose images lie 9.5 Å apart. There, at one mean-value k-point, away from Γ, VASP relaxed eight defect structures with PBEsol, and then, with r²SCAN, the best at each charge that the defect held. A relaxation stops, often at its first step in the second functional, once it is predicted to gain under 4 meV more in the first or 8 meV in the second, and that gain is counted. One that runs out of steps may have up to 50 meV left. The size correction (after Kumagai and Oba) uses a static permittivity of 14.8 to 19.0 by axis."], "caution": "Some of these results are doubtful; see the notes after them.", "values": {"host_band_gap_eV": 1.36, "stable_charges": [1, 0, -1], "transition_levels": [{"charges": "+1/0", "above_valence_band_eV": 0.23, "below_conduction_band_eV": 1.13}, {"charges": "0/-1", "above_valence_band_eV": 0.48, "below_conduction_band_eV": 0.88}], "formation_energy_with_fermi_level_at_valence_band_top_eV": {"+1": 1.1, "0": 1.33, "-1": 1.81}, "formation_energy_with_fermi_level_in_mid_gap_eV": 1.13, "growth_for_these_energies": {"favours_the_defect": "most", "chemical_potentials_from_elements_at_0_K_eV": {"Li": -1.43, "Sr": -3.21}, "in_equilibrium_with": ["solid SiP from the Materials Project", "solid SiP₂ from the Materials Project", "solid Li₃Si₃P₇ from OQMD"]}, "unpaired_electrons": {"+1": 0, "0": 1, "-1": 0}, "capture_of_a_carrier": {"charge_before": 0, "captures": "electron", "zero_phonon_line_eV": 0.88, "relaxation_energy_eV": 0.33, "mean_phonon_energy_meV": 36, "huang_rhys_factor": null, "classical_barrier_to_nonradiative_capture_eV": 0.22, "emission_peak_if_radiative_eV": 0.54, "emission_width_at_300_K_eV": 0.33}}, "structure": {"cell": {"a": 6.185, "b": 8.095, "c": 8.193, "alpha": 106.77, "beta": 99.14, "gamma": 105.19}, "sites": [["Sr", "1a", -0.0001, 0.0031, 0.0009], ["Si", "1a", 0.0431, 0.8233, 0.4481], ["Si", "1a", 0.2342, 0.5837, 0.0865], ["Si", "1a", 0.4197, 0.2963, 0.7406], ["Si", "1a", 0.4875, 0.6384, 0.5226], ["Si", "1a", 0.5702, 0.0096, 0.363], ["Si", "1a", 0.6662, 0.3803, 0.1713], ["Si", "1a", 0.9501, 0.4617, 0.6196], ["P", "1a", 0.1027, 0.3513, 0.8182], ["P", "1a", 0.2136, 0.7252, 0.6468], ["P", "1a", 0.28, 0.092, 0.4569], ["P", "1a", 0.3508, 0.4269, 0.2509], ["P", "1a", 0.443, 0.8462, 0.081], ["P", "1a", 0.5452, 0.1608, 0.9139], ["P", "1a", 0.6722, 0.5546, 0.7285], ["P", "1a", 0.7579, 0.9046, 0.5586], ["P", "1a", 0.8392, 0.2518, 0.3473], ["P", "1a", 0.9161, 0.6389, 0.1644]], "relaxed_in": "r²SCAN", "starting_structure": "a calculated one from the Open Quantum Materials Database"}, "ground_state": {"method": "r²SCAN", "program": "our DFT code", "energy_above_hull_meV_per_atom": 0, "magnetic_order": "none"}, "notes_on_the_results": {"notes": ["Aligned by the mean electrostatic potential, HSE06's valence-band top lies 0.28 eV below r²SCAN's, and its conduction-band bottom 0.08 eV above r²SCAN's, whose gap is 1.00 eV with the supercell's settings. Unless it is said below, a deep level stays put while those edges move, so its depth changes by that edge's shift.", "At a charge of −1, it has 6 P at 2.59 to 3.64 Å, where Sr had 12 P at 3.36 to 3.77 Å (of which 6 P are now 3.79 to 4.70 Å away), and lies 1.2 Å off the site. At a charge of 0, with one unpaired electron and 52% of the atoms' spin on one P, it has 4 P at 2.50 to 3.68 Å, where Sr had 12 P at 3.36 to 3.77 Å (of which 8 P are now 3.69 to 4.96 Å away), and lies 1.5 Å off the site. At a charge of +1, it has 5 P at 2.50 to 3.59 Å, where Sr had 12 P at 3.36 to 3.77 Å (of which 7 P are now 3.74 to 4.90 Å away), and lies 1.5 Å off the site, and one P atom has moved 1.0 Å off its site.", "At a charge of 0 the defect can capture an electron from the conduction-band bottom, which frees 0.88 eV. The atoms then move, by 5.6 amu^½ Å in mass-weighted distance, and give 0.33 eV to phonons, so the emission peaks at 0.54 eV. Of that relaxation, 0.06 eV is the correction for the cell's size, mostly for the ions' polarisation beyond it. The motion and its forces are only those within the cell. By the forces that set off that motion, the phonons' mean energy is 36 meV, and so the Huang–Rhys factor is 9.1. That makes the band 0.26 eV wide at half its height in the cold, and 0.33 eV at 300 K. The two states' parabolas cross 0.22 eV up, which is the classical barrier to capture without light. Any error in HSE06's gap passes into these energies. Stiff modes rule the phonons' mean energy, and far softer ones the atoms' motion, so that Huang–Rhys factor can't be trusted. In our tests in GaN, this method's emission peaks were 0.15 to 0.9 eV too low.", "The level (+1/0) lies inside r²SCAN's own valence band, and would leave the gap if it moved with that edge to HSE06's. Places off the site weren't searched at a charge of −1, and so small an ion may lie lower at one. This Li has no valence electron left to give once the defect's charge is −1, so at +1 the further holes are on the host's atoms, some of which may have formed a new bond. Only the nearest neighbours are listed, so longer bonds may be left out.", "The remaining notes are on the crystal's structure and ground state.", "At its size, the gap in r²SCAN is typically 20 to 40% too narrow, by our tests, and can be under half the real one."]}, "run_times": {"this_property": ["Our DFT code, r²SCAN single point (18 atoms, 36 k-points): 31 s on 4 vCPUs (AMD EPYC).", "Our DFT code, HSE06 single point with band energies (18 atoms, 45 k-points, bands at 5 k-points): 3.4 min on 32 vCPUs (AMD EPYC).", "Our DFT code, r²SCAN single point with band energies (18 atoms, 60 k-points, bands at 4 k-points): 13 s on 16 vCPUs (AMD EPYC).", "Our DFT code, r²SCAN DFPT Γ-point phonons, permittivity and Born charges with their ground state (18 atoms, 80 k-points, further k-points of its own for the field's response): 3.3 min on 16 vCPUs (AMD EPYC).", "pydefect, finite-size charge corrections, 9 runs: 2 to 3 s each on 4 vCPUs, summing to 22 s.", "Its runs, timed or not, include those on the perfect crystal, and any on an element, but not those behind its hull of competing phases."]}}